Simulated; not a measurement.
{"series": "Ions by the loss of OH from BHₙ(OH), in the gas", "what_changes": "the number of H ligands, n", "about": "These values are gathered from the members' own records, and the series may have further members that aren't given here. A pair of members is compared in the methods that have both. The methods disagree on it if two put it in opposite orders, each by more than any stated margin, and it's otherwise too close to tell if one is within that margin. Signs are counted likewise. A percentage is null where the mean size is within the margin. Agreement between methods doesn't show that they're right.", "quantities": [{"quantity": "the threshold at 0 K of dissociative attachment, with the electron on what is lost, in eV", "methods_and_checks": ["A threshold is the least energy that an electron has to bring for the parts at rest, with no barrier or resonance calculated, and a negative one means that the step gives out energy. Single points in PySCF, in a triple-zeta basis with diffuse functions (quadruple zeta for CCSD(T)), on ωB97X-D3(BJ) structures, with a shared spin–orbit shift and, unless the value is vertical, zero-point energy. A member may never have been made. Each ion has the lowest form that any start reached. Other isomers weren't searched for, and may lie lower. Thresholds of attachment aren't checked against measurements."], "members": [{"member": "e⁻ + B(OH) → B + OH⁻", "ωB97M-V": 5.14, "PBE0-D3(BJ)": 5.09, "r²SCAN-D4": 5.02, "B2GP-PLYP-D3(BJ)": 4.94, "CCSD(T)": 4.9}, {"member": "e⁻ + BH(OH) → BH + OH⁻", "ωB97M-V": 3.82, "PBE0-D3(BJ)": 4.25, "r²SCAN-D4": 4.36, "B2GP-PLYP-D3(BJ)": 3.93, "CCSD(T)": 3.66}, {"member": "e⁻ + BH2(OH) → BH2 + OH⁻", "ωB97M-V": 4.82, "PBE0-D3(BJ)": 4.76, "r²SCAN-D4": 4.64, "B2GP-PLYP-D3(BJ)": 4.67, "CCSD(T)": 4.69}], "agreement": {"margin": 0.05, "all methods": {"on_each_member's_sign": {"agree": 3, "disagree": 0}, "on_each_pair's_order": {"agree": 3, "disagree": 0}}, "PBE0-D3(BJ) against ωB97M-V": {"on_each_member's_sign": {"agree": 3, "disagree": 0}, "on_each_pair's_order": {"agree": 3, "disagree": 0}, "mean_difference": 0.107, "mean_absolute_difference_as_percent_of_the_mean_size": 3.9, "mean_absolute_difference_in_changes_between_members_as_percent_of_their_mean_size": 37.1}, "r²SCAN-D4 against ωB97M-V": {"on_each_member's_sign": {"agree": 3, "disagree": 0}, "on_each_pair's_order": {"agree": 3, "disagree": 0}, "mean_difference": 0.08, "mean_absolute_difference_as_percent_of_the_mean_size": 6.1, "mean_absolute_difference_in_changes_between_members_as_percent_of_their_mean_size": 54.5}, "B2GP-PLYP-D3(BJ) against ωB97M-V": {"on_each_member's_sign": {"agree": 3, "disagree": 0}, "on_each_pair's_order": {"agree": 3, "disagree": 0}, "mean_difference": -0.08, "mean_absolute_difference_as_percent_of_the_mean_size": 3.3, "mean_absolute_difference_in_changes_between_members_as_percent_of_their_mean_size": 23.5}, "CCSD(T) against ωB97M-V": {"on_each_member's_sign": {"agree": 3, "disagree": 0}, "on_each_pair's_order": {"agree": 3, "disagree": 0}, "mean_difference": -0.177, "mean_absolute_difference_as_percent_of_the_mean_size": 3.8, "mean_absolute_difference_in_changes_between_members_as_percent_of_their_mean_size": 8.3}}}, {"quantity": "the threshold at 0 K of dissociative ionisation, in eV", "methods_and_checks": ["A threshold is the least energy that an electron has to bring for the parts at rest, with no barrier or resonance calculated, and a negative one means that the step gives out energy. Single points in PySCF, in a triple-zeta basis with diffuse functions (quadruple zeta for CCSD(T)), on ωB97X-D3(BJ) structures, with a shared spin–orbit shift and, unless the value is vertical, zero-point energy. A member may never have been made. Each ion has the lowest form that any start reached. Other isomers weren't searched for, and may lie lower. The check that follows covers only the members that are marked as within it. On 16 measured thresholds of dissociative ionisation (of halomethanes, three hydrides and three carbonyls), ωB97M-V is off by a mean of 0.25 eV (2.1%), which passes the limit of 3% that was set beforehand, as do its trends."], "members": [{"member": "e⁻ + B(OH) → B⁺ + OH + 2 e⁻", "ωB97M-V": 15.09, "PBE0-D3(BJ)": 15.31, "r²SCAN-D4": 15.4, "B2GP-PLYP-D3(BJ)": 15.14, "CCSD(T)": 14.91}, {"member": "e⁻ + BH(OH) → BH⁺ + OH + 2 e⁻", "ωB97M-V": 15.27, "PBE0-D3(BJ)": 15.35, "r²SCAN-D4": 15.33, "B2GP-PLYP-D3(BJ)": 15.18, "CCSD(T)": 15.23}, {"member": "e⁻ + BH2(OH) → BH2⁺ + OH + 2 e⁻", "ωB97M-V": 14.68, "PBE0-D3(BJ)": 14.77, "r²SCAN-D4": 14.8, "B2GP-PLYP-D3(BJ)": 14.62, "CCSD(T)": 14.69}], "agreement": {"margin": 0.05, "all methods": {"on_each_member's_sign": {"agree": 3, "disagree": 0}, "on_each_pair's_order": {"agree": 2, "disagree": 1}}, "PBE0-D3(BJ) against ωB97M-V": {"on_each_member's_sign": {"agree": 3, "disagree": 0}, "on_each_pair's_order": {"agree": 2, "disagree": 0, "too_close_to_tell": 1}, "mean_difference": 0.13, "mean_absolute_difference_as_percent_of_the_mean_size": 0.9, "mean_absolute_difference_in_changes_between_members_as_percent_of_their_mean_size": 23.7}, "r²SCAN-D4 against ωB97M-V": {"on_each_member's_sign": {"agree": 3, "disagree": 0}, "on_each_pair's_order": {"agree": 2, "disagree": 1}, "mean_difference": 0.163, "mean_absolute_difference_as_percent_of_the_mean_size": 1.1, "mean_absolute_difference_in_changes_between_members_as_percent_of_their_mean_size": 42.4}, "B2GP-PLYP-D3(BJ) against ωB97M-V": {"on_each_member's_sign": {"agree": 3, "disagree": 0}, "on_each_pair's_order": {"agree": 2, "disagree": 0, "too_close_to_tell": 1}, "mean_difference": -0.0333, "mean_absolute_difference_as_percent_of_the_mean_size": 0.4, "mean_absolute_difference_in_changes_between_members_as_percent_of_their_mean_size": 23.7}, "CCSD(T) against ωB97M-V": {"on_each_member's_sign": {"agree": 3, "disagree": 0}, "on_each_pair's_order": {"agree": 3, "disagree": 0}, "mean_difference": -0.07, "mean_absolute_difference_as_percent_of_the_mean_size": 0.5, "mean_absolute_difference_in_changes_between_members_as_percent_of_their_mean_size": 32.2}}}, {"quantity": "the threshold at 0 K of dissociative attachment, with the electron on what remains, in eV", "methods_and_checks": ["A threshold is the least energy that an electron has to bring for the parts at rest, with no barrier or resonance calculated, and a negative one means that the step gives out energy. Single points in PySCF, in a triple-zeta basis with diffuse functions (quadruple zeta for CCSD(T)), on ωB97X-D3(BJ) structures, with a shared spin–orbit shift and, unless the value is vertical, zero-point energy. A member may never have been made. Each ion has the lowest form that any start reached. Other isomers weren't searched for, and may lie lower. Thresholds of attachment aren't checked against measurements."], "members": [{"member": "e⁻ + B(OH) → B⁻ + OH", "ωB97M-V": 6.52, "PBE0-D3(BJ)": 6.2, "r²SCAN-D4": 6.06, "B2GP-PLYP-D3(BJ)": 6.45, "CCSD(T)": 6.43}, {"member": "e⁻ + BH(OH) → BH⁻ + OH", "ωB97M-V": 5.39, "PBE0-D3(BJ)": 5.44, "r²SCAN-D4": 5.45, "B2GP-PLYP-D3(BJ)": 5.52, "CCSD(T)": 5.34}, {"member": "e⁻ + BH2(OH) → BH2⁻ + OH", "note": "The singlet of BH2⁻ lies too close to its triplet to be sure of its spin.", "ωB97M-V": 6.25, "PBE0-D3(BJ)": 5.94, "r²SCAN-D4": 5.77, "B2GP-PLYP-D3(BJ)": 6.27, "CCSD(T)": 6.21}], "agreement": {"margin": 0.05, "all methods": {"on_each_member's_sign": {"agree": 3, "disagree": 0}, "on_each_pair's_order": {"agree": 3, "disagree": 0}}, "PBE0-D3(BJ) against ωB97M-V": {"on_each_member's_sign": {"agree": 3, "disagree": 0}, "on_each_pair's_order": {"agree": 3, "disagree": 0}, "mean_difference": -0.193, "mean_absolute_difference_as_percent_of_the_mean_size": 3.7, "mean_absolute_difference_in_changes_between_members_as_percent_of_their_mean_size": 32.7}, "r²SCAN-D4 against ωB97M-V": {"on_each_member's_sign": {"agree": 3, "disagree": 0}, "on_each_pair's_order": {"agree": 3, "disagree": 0}, "mean_difference": -0.293, "mean_absolute_difference_as_percent_of_the_mean_size": 5.5, "mean_absolute_difference_in_changes_between_members_as_percent_of_their_mean_size": 47.8}, "B2GP-PLYP-D3(BJ) against ωB97M-V": {"on_each_member's_sign": {"agree": 3, "disagree": 0}, "on_each_pair's_order": {"agree": 3, "disagree": 0}, "mean_difference": 0.0267, "mean_absolute_difference_as_percent_of_the_mean_size": 1.2, "mean_absolute_difference_in_changes_between_members_as_percent_of_their_mean_size": 17.7}, "CCSD(T) against ωB97M-V": {"on_each_member's_sign": {"agree": 3, "disagree": 0}, "on_each_pair's_order": {"agree": 3, "disagree": 0}, "mean_difference": -0.06, "mean_absolute_difference_as_percent_of_the_mean_size": 1.0, "mean_absolute_difference_in_changes_between_members_as_percent_of_their_mean_size": 4.4}}}]}